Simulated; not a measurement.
{"step": "CH3CH(CH3)OH* → CH3C(CH3)OH* + H*", "covered_by": "F*, 12 in the cell, or 11.8 a nm²", "face": "Ru(0001)", "about": "Part of a network of reactions for the thermal atomic layer deposition of Ru on itself. The slab was cut from the crystal at rev-vdW-DF2's lattice (a = 2.711, c = 4.276 Å), and is 6.4 Å thick, with its lowest 50% of atoms held. In rev-vdW-DF2's tests of this slab with Cl, CO and an adatom, a finer k-mesh than the energies' moved an energy of adsorption by up to 0.01 eV (0.5%), a wider cell (where the site was the same) by 0.01 eV (0.6%), and more held layers by 0.07 eV (3.3%), where the percentages are of those energies' mean size.", "method": "Plane-wave PAW DFT in our DFT code. rev-vdW-DF2 made the structures and vibrations, from starts that learned potentials proposed, and r²SCAN+rVV10, optB88-vdW and RPBE are single points on those structures. optB88-vdW is close kin to rev-vdW-DF2, so their agreement shows little. RPBE has no dispersion, so it binds large fragments too weakly, to the slab and to each other. A star marks what is adsorbed. Energies are electronic, with no zero-point energy unless they say so. PET-MAD ran with D3 dispersion. The slab is Ru64, with its lowest 32 atoms held, in a cell of 1.02 nm² by 25 Å, with a dipole correction. Its k-mesh is 2×2 shifted for structures and 3×3 shifted for energies, which are extrapolated from a Gaussian smearing of 0.2 eV. Each energy had a search for lower electronic states. rev-vdW-DF2's also tested for a magnet, and the other methods have spin only where it found one. In a bond or a structure the slab's atoms are marked (s) and the layer's (l), and z is from the slab's highest atom under the layer alone. Atoms count as bonded within 1.22 times the sum of their covalent radii plus 0.1 Å, and hollows of different stacking aren't told apart. Wavenumbers are with the slab held still, so by the reduced mass the stretch of a bond to one of its atoms is too low, by up to about half where that atom is much the lighter. The layer is held still too, so the stretch of a heavy atom's bond to one of its light atoms can be several times too low. The layer's copies are spectators, and whatever the equation names is added to them. Every structure has that same count, which stay whole on the slab but are arranged anew, and its energy is taken against the layer alone, as its own search arranged it, which needn't be the lowest way. What is added can squeeze the spectators into the rest of a small cell, which can cost more than on a wide face at this coverage. Only a metal atom that is added, bare or in a complex, may bond to spectators, and not if one of its ligands is their like. Any other bond to one counts as another species, and so as another step. Whether such a layer would form, or last at a process's temperature, isn't tested here. Each reactant and product is at its lowest found, in a cell of its own with the whole layer.", "the_layer_alone_in_rev-vdW-DF2": {"copies_by_their_bonds": {"F to 3 Ru": 8, "F to 1 Ru": 4}}, "search": "The learned potential PET-MAD began 18 scans and 40 guesses with the bonds half made, tried tops in 80 further arrangements of the spectators, and refined the lowest. DFT tried 2 of its lowest paths, and a lower one may exist. Moves between sites, of the spectators too, are taken to be faster than the step.", "known_errors": ["Against 15 barriers of small molecules on Ru, Rh, Ir and NiAl, derived from measurements (three are those of functionals that match molecular beams, one of them RPBE), the mean absolute error was 0.41 eV (46% of the mean size) in rev-vdW-DF2, 0.50 (55%) in r²SCAN+rVV10, 0.35 (39%) in optB88-vdW and 0.16 (18%) in RPBE. On average rev-vdW-DF2 put the 7 from the gas 0.56 eV (77%) too low, the 5 splittings on the surface 0.29 eV (31%) too low and the 3 recombinations 0.28 eV (22%) too high. In rev-vdW-DF2, 29 differences between them of over 0.2 eV (0.87 on average) were 58% off, and 86% had the right sign. So rev-vdW-DF2 missed our pass mark (0.2 eV and 25%, with differences under 50% off and 85% right in sign). RPBE met it. Trends between faces are barely tested. No measured case had a halogen, a precursor or a large ligand, or was on Mo or a silicide.", "That check is of clean faces. Among spectators only two values were checked, water's binding among O on Ru and CO's barrier to burning among O on Rh (with 0.44 of a layer, against the measured 0.5), and the mean absolute error was 0.18 eV (20% of the mean size) in rev-vdW-DF2, 0.33 (37%) in r²SCAN+rVV10, 0.18 (21%) in optB88-vdW and 0.27 (30%) in RPBE. These are too few for a pass.", "A lower arrangement may exist. A fragment that is no step's reactant has seldom had such a start.", "Of 161 random states and tops on covered faces, a search twice as long from another seed found one lower by over 0.1 eV for 29 (18%), by 1.12 eV at most, and only a higher one for 25. It found one for 1 of the 2 that had none.", "In 14 random cases with no spin in the narrower cells, VASP's r²SCAN+rVV10 gave the saddles' heights over their two ends within 0.008 eV of this program's on average (1.0% of their mean size), and 0.04 eV at worst."], "outcome": "The top is a saddle that was converged on DFT's forces, with a negative curvature along its mode. DFT relaxations from its two sides gave the structures before and after it. Those could stop at 0.05 eV/Å, so either may be a shelf and no true minimum.", "top_above_the_reactants_eV": {"covered": {"rev-vdW-DF2": 1.35, "r²SCAN+rVV10": 1.25, "optB88-vdW": 1.4, "RPBE": 1.47, "range": "0.22 eV, 16% of their mean size (0.15 eV without RPBE)"}, "clean": {"rev-vdW-DF2": 0.81, "r²SCAN+rVV10": 0.78, "optB88-vdW": 0.92, "RPBE": 1.16}}, "top_above_the_free_molecule_eV": {"covered": {"rev-vdW-DF2": -0.21, "r²SCAN+rVV10": -0.43, "optB88-vdW": -0.28, "RPBE": 1.03, "range": "1.46 eV, 299% of their mean size (0.22 eV without RPBE)", "signs": "differ, but only by RPBE's"}, "clean": {"rev-vdW-DF2": -0.1, "r²SCAN+rVV10": -0.32, "optB88-vdW": -0.05, "RPBE": 1.14}}, "rates": {"about": "By transition-state theory, at kT/h over the highest in free energy of the top and the two sides, with no tunnelling, diffusion or count of equivalent paths. Where two fragments meet, a constant is per site, and is to be multiplied by both coverages. The adsorbate's atoms vibrate harmonically on a rigid slab, with imaginary modes and those under 50 cm⁻¹ raised to that, which understates the entropy of what is loosely bound. They leave out the layer's own vibrations and the entropy of its arrangements. The products apart have no energy here, so no rise to them is counted.", "°C": [200, 300, 400], "forward": {"rev-vdW-DF2_zero_point_change_to_the_top_eV": -0.16, "rev-vdW-DF2_prefactor_over_the_top_at_300_°C_per_s": "6.7e+12", "log10_rate_constant_per_s": {"rev-vdW-DF2": [0.1, 2.3, 4.0], "r²SCAN+rVV10": [1.2, 3.3, 4.7], "optB88-vdW": [-0.5, 1.9, 3.6], "RPBE": [-1.1, 1.4, 3.1], "range": [2.3, 1.9, 1.6], "range_without_RPBE": [1.7, 1.4, 1.1]}}, "from_the_gas": {"about": "Of an ideal gas that is trapped at every collision, and then either leaves or takes this step, on 15 sites a nm². It assumes a free way to where the path begins, which may be a ready hole in the layer, so the real chance may be orders of magnitude lower.", "collisions_per_site_and_s_at_10_Pa": [10000.0, 9500.0, 8700.0], "log10_chance_per_collision_if_the_way_in_is_free": {"rev-vdW-DF2": [-2.0, -2.4, -2.6], "r²SCAN+rVV10": [-0.1, -0.6, -1.0], "optB88-vdW": [-1.2, -1.7, -2.1], "RPBE": [-15.2, -13.3, -11.9], "range": [15.1, 12.7, 10.9], "range_without_RPBE": [1.9, 1.8, 1.6]}}}, "in_rev-vdW-DF2": {"apart": {"CH3CH(CH3)OH*": "O to 1 Ru", "H*": "H to 3 Ru"}, "along_the_path": {"before": {"eV_against_the_top_on_the_structures_mesh": -0.08, "parting_C5–H6_Å": 1.18, "bonded": "no bond to the slab"}, "top": {"eV_against_the_top_on_the_structures_mesh": 0.0, "parting_C5–H6_Å": 1.53, "bonded": "H to 1 Ru"}, "after": {"eV_against_the_top_on_the_structures_mesh": -1.13, "parting_C5–H6_Å": 3.4, "bonded": "H to 2 Ru"}}, "at_the_top": {"bonds_to_the_slab_Å": {"H6–Ru(s)": [1.85]}, "own_bonds_Å": {"C1–C5": 1.5, "C5–C7": 1.5, "C5–O11": 1.33}, "bader_charge_e": 0.5, "bader_charges_e": {"C1": 0.02, "C5": 0.64, "C7": 0.03, "O11": -1.07}, "work_function_eV": {"the_layer_alone": 7.5, "with_it": 6.19}, "wavenumbers_cm-1": "544i 77 89 114 170 184 212 240 286 413 464 659 744 801 862 900 960 985 1021 1128 1185 1336 1344 1356 1374 1409 1424 1442 1458 2928 2944 3042 3056 3102 3111 3321", "to_the_nearest_spectators_Å": ["H12–F(l) 1.74", "H4–F(l) 1.95", "H2–F(l) 2.25"], "structure_Å": "C1 0.00 0.00 3.83; H2 -0.43 1.00 3.71; H3 0.13 -0.21 4.90; H4 0.98 -0.06 3.36; C5 -0.95 -1.05 3.34; H6 -1.08 -0.85 1.83; C7 -2.37 -0.87 3.78; H8 -3.04 -1.66 3.45; H9 -2.33 -0.88 4.89; H10 -2.77 0.11 3.47; O11 -0.45 -2.28 3.38; H12 -1.15 -2.92 3.09; Ru(s) -1.27 -0.80 -0.01; F(l) -2.40 -3.16 1.91; F(l) 1.80 -0.93 1.82; F(l) -1.29 1.52 1.71"}}, "doubts": ["The barrier to getting through the layer from the gas has no estimate here, and may be what limits this step.", "Some of these results are doubtful; see the notes after them."], "notes_on_the_results": {"doubts": ["Past the top one product has yet to bond to the surface. DFT didn't follow the rest of the way, so the barrier may be too low."]}, "run_times": ["a search for a fragment's layers with the learned potential PET-MAD (88 atoms): 1,569 s on 16 vCPUs (AMD EPYC).", "anneals by molecular dynamics, and relaxations with a learned potential, and not DFT (76 atoms): 120 s on one shared H100.", "relaxations with a learned potential, and not DFT (76 atoms): 2 s on one shared H100.", "rev-vdW-DF2 relaxation of a slab in our DFT code, 4 runs (76 atoms): 44 to 110 s each on 16 vCPUs (AMD EPYC).", "rev-vdW-DF2 single point on a slab in our DFT code, with a search for lower electronic states, 4 runs (76 to 88 atoms): 115 to 735 s each on 16 vCPUs (AMD EPYC, Intel Xeon).", "a search for a fragment's poses with the learned potential PET-MAD (76 atoms): 499 s on 16 vCPUs (AMD EPYC).", "a search for a step's saddles with the learned potential PET-MAD, 2 runs (76 to 88 atoms): 849 to 1,821 s each on 16 vCPUs (AMD EPYC, Intel Xeon).", "a search for a fragment's poses among spectators with the learned potential PET-MAD (88 atoms): 332 s on 16 vCPUs (Intel Xeon).", "rev-vdW-DF2 search for a saddle and its ends in our DFT code, with the learned potential PET-MAD choosing the steps (88 atoms): 971 s on 16 vCPUs (AMD EPYC).", "r²SCAN+rVV10 single point on a slab in our DFT code, with a search for lower electronic states, 2 runs (76 to 88 atoms): 130 to 277 s each on 16 vCPUs (AMD EPYC, Intel Xeon).", "optB88-vdW single point on a slab in our DFT code, with a search for lower electronic states, 2 runs (76 to 88 atoms): 111 to 162 s each on 16 vCPUs (Intel Xeon).", "RPBE single point on a slab in our DFT code, with a search for lower electronic states, 2 runs (76 to 88 atoms): 51 to 74 s each on 16 vCPUs (AMD EPYC, Intel Xeon).", "rev-vdW-DF2 force constants of an adsorbate by finite differences in our DFT code, 2 runs (88 atoms): 558 to 1,106 s each on 16 vCPUs (AMD EPYC)."]}